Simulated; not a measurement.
{"material": "β-In₀.₂₅Ga₁.₇₅O₃/β-AlGaO₃ on β-Ga₂O₃(001)", "family": "junctions of β-Ga₂O₃'s alloys", "design": {"substrate": "beta-Ga2O3", "face": "001", "first": "beta-In0.25Ga1.75O3", "second": "beta-AlGaO3"}, "junction": "β-In₀.₂₅Ga₁.₇₅O₃/β-AlGaO₃ on β-Ga₂O₃(001)", "structure": "β-gallia", "substrate": "β-Ga₂O₃", "face": "(001)", "method": {"program": "dft", "version": "0.2.0 for most permittivities and relaxations of superlattices", "settings": "PAW at 520 eV. Each layer is relaxed in r²SCAN as a strained bulk crystal. Its band edges are those of a dielectric-dependent hybrid, which is PBE0 with its share of exact exchange set once to the inverse of the layer's electronic permittivity in r²SCAN. r²SCAN adds the shifts from a finer k-mesh and from spin–orbit coupling. The potentials at the atoms of an r²SCAN superlattice line up the two layers, whose middles are held while the interfaces relax, and the barriers are the mean of its two interfaces'."}, "check_against_measurements": {"summary": "The barrier for electrons was compared with 10 measured junctions of β-(Al,Ga)₂O₃ on β-Ga₂O₃ (Bhuiyan et al., 2020, 2021 and 2023; Wakabayashi et al., 2018), each a valence offset from photoemission plus measured gaps, with up to 52% Al, which was rounded to eighths. Its mean error was 0.07 eV in a value and 0.12 eV in a change between two junctions, but nine of the ten come from one laboratory and are uncertain by 0.15 to 0.2 eV, and four are on (100), which isn't offered here since its calculated value depends by up to 0.2 eV on where the alloy's cell is cut. The barrier for holes, on which the type of alignment rests, failed its check, and the face's effect, alloys with In or more Al, other substrates and the gaps are unchecked.", "properties": {"barrier for electrons": {"bar": "met", "least_change_taken_as_resolved": "0.2 eV"}}, "failed": {"barrier for holes": "an error in a change of 0.133 eV, against a bar of 0.06 and 0.125 for predicting no change"}}, "warnings": "An alloy is one small ordered cell, the interfaces are undoped, and the atoms don't vibrate. Whether a layer could be grown, or would relax its strain, separate or take another structure, is untested.", "definitions": "The barrier for electrons is the second layer's conduction edge less the first's, and that for holes is the first's valence edge less the second's. Of the four methods, the last is the result, and the only one that the check against measurements speaks of. The substrate only sets the lattice in the plane. Strain is positive under tension, against a lattice that in an alloy is interpolated linearly between calculated ones.", "barriers_from_the_first_layer_into_the_second_eV": {"r²SCAN": {"electrons": 0.962, "holes": -0.146}, "HSE06": {"electrons": 0.929, "holes": -0.119}, "dielectric-dependent hybrid": {"electrons": 1.066, "holes": 0.116}, "that hybrid with spin–orbit coupling": {"electrons": 1.065, "holes": 0.116}}, "calculated_alignment": "straddling (type I)", "layers": [{"material": "β-In₀.₂₅Ga₁.₇₅O₃", "is_an_ordered_model_of_an_alloy": true, "strains_along_the_cell_vectors_in_the_plane_percent": [-1.46, -1.52], "principal_strains_in_the_plane_percent": [-1.52, -1.46], "strain_along_the_growth_percent": 1.17, "mean_bonds_A": {"In–O": 2.132, "Ga–O": 1.998, "Ga–O in tetrahedra": 1.841}, "electronic_permittivity_r2scan": 3.8, "share_of_exact_exchange": 0.263, "orbitals_of_the_edges_r2scan": {"valence": {"O 2p": 0.981, "Ga 4p": 0.006, "Ga 3d": 0.006}, "conduction": {"O 2s": 0.312, "O 2p": 0.015, "In 5s": 0.109, "Ga 4s": 0.548, "Ga 4p": 0.015}}, "gap_eV": {"r²SCAN": 2.886, "HSE06": 4.015, "dielectric-dependent hybrid": 4.862, "that hybrid with spin–orbit coupling": 4.863}, "structure_before_relaxing_A": {"symbols": ["O", "O", "O", "O", "O", "O", "O", "O", "O", "O", "O", "O", "In", "Ga", "Ga", "Ga", "Ga", "Ga", "Ga", "Ga"], "cell": [[12.254, 0.0, 0.0], [0.0, 3.039, 0.0], [-1.362959, 0.0, 5.754953]], "positions": [[1.871985, 0.0, 0.633045], [7.998985, 1.5195, 0.633045], [5.727704, 0.0, 1.479023], [11.854704, 1.5195, 1.479023], [9.538445, 0.0, 2.514914], [3.411445, 1.5195, 2.514914], [1.352596, 0.0, 3.240038], [7.479596, 1.5195, 3.240038], [5.163338, 0.0, 4.27593], [-0.963662, 1.5195, 4.27593], [9.019057, 0.0, 5.121908], [2.892057, 1.5195, 5.121908], [7.659671, 0.0, 1.807055], [1.532671, 1.5195, 1.807055], [3.23137, 0.0, 3.947898], [9.35837, 1.5195, 3.947898], [10.871733, 0.0, 1.179765], [4.744733, 1.5195, 1.179765], [0.019308, 0.0, 4.575187], [6.146308, 1.5195, 4.575187]]}, "structure_after_relaxing_A": {"symbols": ["O", "O", "O", "O", "O", "O", "O", "O", "O", "O", "O", "O", "In", "Ga", "Ga", "Ga", "Ga", "Ga", "Ga", "Ga"], "cell": [[12.254, 0.0, 0.0], [0.0, 3.039, 0.0], [-1.348804, 0.0, 5.770142]], "positions": [[1.914232, -0.0, 0.655582], [8.081377, 1.5195, 0.494551], [5.555045, -0.0, 1.369079], [11.887179, 1.5195, 1.488186], [9.664921, 0.0, 2.616802], [3.373183, 1.5195, 2.511165], [1.341312, -0.0, 3.234414], [7.525289, 1.5195, 3.375339], [5.130381, -0.0, 4.235739], [-0.883006, 1.5195, 4.35643], [9.134903, -0.0, 5.192233], [2.839735, 1.5195, 5.059643], [7.617232, -0.0, 1.838399], [1.504669, 1.5195, 1.83345], [3.221014, 0.0, 3.899001], [9.467728, 1.5195, 4.037418], [10.899657, -0.0, 1.215373], [4.568241, 1.5195, 1.082777], [0.099043, -0.0, 4.63752], [6.109826, 1.5195, 4.568321]]}}, {"material": "β-AlGaO₃", "is_an_ordered_model_of_an_alloy": true, "strains_along_the_cell_vectors_in_the_plane_percent": [1.85, 2.19], "principal_strains_in_the_plane_percent": [1.85, 2.19], "strain_along_the_growth_percent": -1.2, "mean_bonds_A": {"Al–O": 1.953, "Ga–O in tetrahedra": 1.854}, "electronic_permittivity_r2scan": 3.37, "share_of_exact_exchange": 0.297, "orbitals_of_the_edges_r2scan": {"valence": {"O 2p": 0.987, "Ga 3d": 0.01}, "conduction": {"O 2s": 0.306, "O 2p": 0.055, "Al 3s": 0.208, "Ga 4s": 0.427}}, "gap_eV": {"r²SCAN": 3.703, "HSE06": 4.825, "dielectric-dependent hybrid": 6.044, "that hybrid with spin–orbit coupling": 6.044}, "structure_before_relaxing_A": {"symbols": ["O", "O", "O", "O", "O", "O", "O", "O", "O", "O", "O", "O", "Al", "Al", "Al", "Al", "Ga", "Ga", "Ga", "Ga"], "cell": [[12.254, 0.0, 0.0], [0.0, 3.039, 0.0], [-1.359069, 0.0, 5.479847]], "positions": [[1.872412, 0.0, 0.602783], [7.999412, 1.5195, 0.602783], [5.728703, 0.0, 1.408321], [11.855703, 1.5195, 1.408321], [9.540145, 0.0, 2.394693], [3.413145, 1.5195, 2.394693], [1.354786, 0.0, 3.085154], [7.481786, 1.5195, 3.085154], [5.166228, 0.0, 4.071526], [-0.960772, 1.5195, 4.071526], [9.022519, 0.0, 4.877064], [2.895519, 1.5195, 4.877064], [7.660892, 0.0, 1.720672], [1.533892, 1.5195, 1.720672], [3.234039, 0.0, 3.759175], [9.361039, 1.5195, 3.759175], [10.872531, 0.0, 1.123369], [4.745531, 1.5195, 1.123369], [0.0224, 0.0, 4.356478], [6.1494, 1.5195, 4.356478]]}, "structure_after_relaxing_A": {"symbols": ["O", "O", "O", "O", "O", "O", "O", "O", "O", "O", "O", "O", "Al", "Al", "Al", "Al", "Ga", "Ga", "Ga", "Ga"], "cell": [[12.254, 0.0, 0.0], [0.0, 3.039, 0.0], [-1.439284, 0.0, 5.479322]], "positions": [[1.796307, -0.0, 0.633096], [7.923307, 1.5195, 0.633096], [5.776248, -0.0, 1.439448], [11.903248, 1.5195, 1.439448], [9.463234, 0.0, 2.381078], [3.336234, 1.5195, 2.381078], [1.351483, -0.0, 3.098244], [7.478483, 1.5195, 3.098244], [5.038468, -0.0, 4.039874], [-1.088532, 1.5195, 4.039874], [9.01841, 0.0, 4.846226], [2.89141, 1.5195, 4.846226], [7.634538, -0.0, 1.730602], [1.507538, 1.5195, 1.730602], [3.180178, 0.0, 3.74872], [9.307178, 1.5195, 3.74872], [10.885902, -0.0, 1.147825], [4.758902, 1.5195, 1.147825], [-0.071186, 0.0, 4.331497], [6.055814, 1.5195, 4.331497]]}}], "superlattice": {"thicknesses_A": {"β-AlGaO₃": 13.7, "β-In₀.₂₅Ga₁.₇₅O₃": 14.4}, "atoms_held": [1, 4, 7, 10, 13, 16, 19, 21, 23, 25, 26, 28, 31, 34, 37, 39, 41, 44, 46, 48, 51, 53, 54, 56, 58, 60, 63, 66, 69, 72, 75, 78, 80, 82, 85, 88, 91, 93, 95, 98], "structure_before_relaxing_A": {"symbols": ["O", "O", "O", "O", "O", "O", "O", "O", "O", "O", "O", "O", "O", "O", "O", "O", "O", "O", "O", "O", "O", "O", "O", "O", "O", "O", "O", "O", "O", "O", "Al", "Al", "Al", "Al", "Al", "Al", "Al", "Al", "Al", "Al", "Ga", "Ga", "Ga", "Ga", "Ga", "Ga", "Ga", "Ga", "Ga", "Ga", "O", "O", "O", "O", "O", "O", "O", "O", "O", "O", "O", "O", "O", "O", "O", "O", "O", "O", "O", "O", "O", "O", "O", "O", "O", "O", "O", "O", "O", "O", "In", "In", "Ga", "Ga", "Ga", "Ga", "Ga", "Ga", "Ga", "Ga", "Ga", "Ga", "Ga", "Ga", "Ga", "Ga", "Ga", "Ga", "Ga", "Ga"], "cell": [[12.254, 0.0, 0.0], [0.0, 3.039, 0.0], [5.28378, 0.0, 28.12366]], "positions": [[1.796307, 0.0, 0.633096], [12.611023, 0.0, 6.112418], [11.171739, 0.0, 11.59174], [7.923307, 1.5195, 0.633096], [6.484023, 1.5195, 6.112418], [5.044739, 1.5195, 11.59174], [5.776248, 0.0, 1.439448], [4.336964, 0.0, 6.91877], [2.89768, 0.0, 12.398092], [11.903248, 1.5195, 1.439448], [10.463964, 1.5195, 6.91877], [9.02468, 1.5195, 12.398092], [9.463234, 0.0, 2.381078], [8.02395, 0.0, 7.8604], [6.584666, 0.0, 13.339722], [3.336234, 1.5195, 2.381078], [1.89695, 1.5195, 7.8604], [12.711666, 1.5195, 13.339722], [1.351483, 0.0, 3.098244], [12.166199, 0.0, 8.577566], [7.478483, 1.5195, 3.098244], [6.039199, 1.5195, 8.577566], [5.038468, 0.0, 4.039874], [3.599184, 0.0, 9.519196], [11.165468, 1.5195, 4.039874], [9.726184, 1.5195, 9.519196], [9.01841, 0.0, 4.846226], [7.579126, 0.0, 10.325548], [2.89141, 1.5195, 4.846226], [13.706126, 1.5195, 10.325548], [7.634538, 0.0, 1.730602], [6.195254, 0.0, 7.209924], [4.75597, 0.0, 12.689246], [1.507538, 1.5195, 1.730602], [12.322254, 1.5195, 7.209924], [10.88297, 1.5195, 12.689246], [3.180178, 0.0, 3.74872], [1.740894, 0.0, 9.228042], [9.307178, 1.5195, 3.74872], [7.867894, 1.5195, 9.228042], [10.885902, 0.0, 1.147825], [9.446618, 0.0, 6.627147], [8.007334, 0.0, 12.106469], [4.758902, 1.5195, 1.147825], [3.319618, 1.5195, 6.627147], [14.134334, 1.5195, 12.106469], [12.182814, 0.0, 4.331497], [10.74353, 0.0, 9.810819], [6.055814, 1.5195, 4.331497], [4.61653, 1.5195, 9.810819], [9.89562, 0.0, 17.238958], [8.546816, 0.0, 23.0091], [3.808765, 1.5195, 17.077927], [14.713961, 1.5195, 22.848069], [13.536433, 0.0, 17.952455], [12.187629, 0.0, 23.722597], [7.614567, 1.5195, 18.071562], [6.265763, 1.5195, 23.841704], [5.392309, 0.0, 19.200178], [16.297505, 0.0, 24.97032], [11.354571, 1.5195, 19.094541], [10.005767, 1.5195, 24.864683], [10.671504, 0.0, 14.047648], [9.3227, 0.0, 19.81779], [7.973896, 0.0, 25.587932], [4.601481, 1.5195, 14.188573], [15.506677, 1.5195, 19.958715], [14.157873, 1.5195, 25.728857], [14.460573, 0.0, 15.048973], [13.111769, 0.0, 20.819115], [11.762965, 0.0, 26.589257], [8.447186, 1.5195, 15.169664], [7.098382, 1.5195, 20.939806], [5.749578, 1.5195, 26.709948], [6.211095, 0.0, 16.005467], [4.862291, 0.0, 21.775609], [15.767487, 0.0, 27.545751], [12.169927, 1.5195, 15.872877], [10.821123, 1.5195, 21.643019], [9.472319, 1.5195, 27.413161], [15.59862, 0.0, 18.421775], [14.249816, 0.0, 24.191917], [9.486057, 1.5195, 18.416826], [8.137253, 1.5195, 24.186968], [12.551206, 0.0, 14.712235], [11.202402, 0.0, 20.482377], [9.853598, 0.0, 26.252519], [6.54392, 1.5195, 14.850652], [5.195116, 1.5195, 20.620794], [16.100312, 1.5195, 26.390936], [6.627045, 0.0, 17.798749], [5.278241, 0.0, 23.568891], [12.549629, 1.5195, 17.666153], [11.200825, 1.5195, 23.436295], [9.429235, 0.0, 15.450754], [8.080431, 0.0, 21.220896], [6.731627, 0.0, 26.991038], [3.186018, 1.5195, 15.381555], [14.091214, 1.5195, 21.151697], [12.74241, 1.5195, 26.921839]]}, "structure_after_relaxing_A": {"symbols": ["O", "O", "O", "O", "O", "O", "O", "O", "O", "O", "O", "O", "O", "O", "O", "O", "O", "O", "O", "O", "O", "O", "O", "O", "O", "O", "O", "O", "O", "O", "Al", "Al", "Al", "Al", "Al", "Al", "Al", "Al", "Al", "Al", "Ga", "Ga", "Ga", "Ga", "Ga", "Ga", "Ga", "Ga", "Ga", "Ga", "O", "O", "O", "O", "O", "O", "O", "O", "O", "O", "O", "O", "O", "O", "O", "O", "O", "O", "O", "O", "O", "O", "O", "O", "O", "O", "O", "O", "O", "O", "In", "In", "Ga", "Ga", "Ga", "Ga", "Ga", "Ga", "Ga", "Ga", "Ga", "Ga", "Ga", "Ga", "Ga", "Ga", "Ga", "Ga", "Ga", "Ga"], "cell": [[12.254, 0.0, 0.0], [0.0, 3.039, 0.0], [5.28378, 0.0, 28.12366]], "positions": [[1.820129, 0.0, 0.628693], [12.611023, 0.0, 6.112418], [11.154531, -0.0, 11.602875], [7.906995, 1.5195, 0.633491], [6.484023, 1.5195, 6.112418], [5.054301, 1.5195, 11.610612], [5.764957, 0.0, 1.395928], [4.336964, 0.0, 6.91877], [2.905378, -0.0, 12.428934], [11.914812, 1.5195, 1.433891], [10.463964, 1.5195, 6.91877], [9.007293, 1.5195, 12.421474], [9.460214, 0.0, 2.378272], [8.02395, 0.0, 7.8604], [6.606176, -0.0, 13.376282], [3.341177, 1.5195, 2.377031], [1.89695, 1.5195, 7.8604], [12.717329, 1.5195, 13.32561], [1.353286, 0.0, 3.094701], [12.166199, 0.0, 8.577566], [7.473122, 1.5195, 3.09193], [6.039199, 1.5195, 8.577566], [5.042654, 0.0, 4.02734], [3.599184, 0.0, 9.519196], [11.165265, 1.5195, 4.03296], [9.726184, 1.5195, 9.519196], [9.01841, 0.0, 4.846226], [7.580792, -0.0, 10.331316], [2.89141, 1.5195, 4.846226], [13.713815, 1.5195, 10.329397], [7.62597, -0.0, 1.730317], [6.195254, 0.0, 7.209924], [4.772816, -0.0, 12.726357], [1.518096, 1.5195, 1.723165], [12.322254, 1.5195, 7.209924], [10.858428, 1.5195, 12.708729], [3.181624, 0.0, 3.747417], [1.740894, 0.0, 9.228042], [9.306538, 1.5195, 3.74905], [7.867894, 1.5195, 9.228042], [10.895978, -0.0, 1.158558], [9.446618, 0.0, 6.627147], [8.005596, -0.0, 12.120787], [4.740658, 1.5195, 1.118173], [3.319618, 1.5195, 6.627147], [14.150945, 1.5195, 12.110777], [12.182814, 0.0, 4.331497], [10.74264, -0.0, 9.820613], [6.055814, 1.5195, 4.331497], [4.620686, 1.5195, 9.827307], [9.877593, 0.0, 17.229105], [8.546816, 0.0, 23.0091], [3.825372, 1.5195, 17.069052], [14.713961, 1.5195, 22.848069], [13.536433, 0.0, 17.952455], [12.183596, 0.0, 23.715563], [7.614567, 1.5195, 18.071562], [6.271914, 1.5195, 23.850697], [5.392309, 0.0, 19.200178], [16.281437, 0.0, 24.949993], [11.354571, 1.5195, 19.094541], [10.014538, 1.5195, 24.87673], [10.68878, 0.0, 14.053123], [9.3227, 0.0, 19.81779], [7.997763, -0.0, 25.610401], [4.597563, 1.5195, 14.072432], [15.506677, 1.5195, 19.958715], [14.1469, 1.5195, 25.746416], [14.469035, -0.0, 15.103487], [13.111769, 0.0, 20.819115], [11.801445, 0.0, 26.590896], [8.408337, 1.5195, 15.151572], [7.098382, 1.5195, 20.939806], [5.725632, 1.5195, 26.665032], [6.17982, -0.0, 15.990566], [4.862291, 0.0, 21.775609], [15.727427, 0.0, 27.509847], [12.161538, 1.5195, 15.88444], [10.821123, 1.5195, 21.643019], [9.558466, 1.5195, 27.460873], [15.59862, 0.0, 18.421775], [14.231094, -0.0, 24.193475], [9.486057, 1.5195, 18.416826], [8.150228, 1.5195, 24.191667], [12.565202, -0.0, 14.741031], [11.202402, 0.0, 20.482377], [9.885381, -0.0, 26.277124], [6.486339, 1.5195, 14.824562], [5.195116, 1.5195, 20.620794], [16.083414, 1.5195, 26.353695], [6.621907, 0.0, 17.786431], [5.278241, 0.0, 23.568891], [12.555827, 1.5195, 17.669877], [11.200825, 1.5195, 23.436295], [9.411224, 0.0, 15.4376], [8.080431, 0.0, 21.220896], [6.706386, 0.0, 26.959869], [3.23516, 1.5195, 15.348381], [14.091214, 1.5195, 21.151697], [12.759673, 1.5195, 26.985034]]}}, "run_times": ["r²SCAN relaxation of a strained layer in the DFT code, 2 runs (20 atoms): 17 to 48 s each on 16 vCPUs (AMD EPYC).", "r²SCAN bands and permittivity of a strained layer in the DFT code, 2 runs (20 atoms): 202 to 403 s each on 16 vCPUs (AMD EPYC).", "r²SCAN, HSE06, dielectric-dependent hybrid and spin–orbit levels of a strained layer in the DFT code, 2 runs (20 atoms): 48 to 144 s each on 16 vCPUs (AMD EPYC, Intel Xeon).", "r²SCAN relaxation of the superlattice (100 atoms): 202 s on 16 vCPUs (AMD EPYC)."]}